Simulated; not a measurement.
{"formula": "CoPS", "space_group": "Pca2_1", "property": "electronic permittivity and Born charges", "method": {"name": "HSE06 perturbation theory, with the ions held, on the structure from r²SCAN", "program": "dft", "known_error": "In our tests of HSE06 on 19 crystals without moments, the electronic permittivity was typically 2% from the measured one, and at worst 35% too low."}, "notes": ["The indices and the reflectance, at normal incidence, hold well below the gap and above the vibrations, and the polarisability is by Clausius and Mossotti's relation. A single permittivity is a mean over directions, and the single index and the reflectance follow from the mean electronic permittivity. The principal indices are listed lowest first, and the birefringence is their spread.", "Tensors have x along a and y in the plane of a and b, and a Born tensor is that of the atom at its site's listed position, with a row for each direction of the field.", "The structure's stability wasn't tested in HSE06.", "The remaining notes are on the crystal's structure and ground state.", "The gap in r²SCAN is typically 20 to 30% too narrow, by our tests."], "caution": "Some of these results are doubtful; see the notes after them.", "values": {"electronic_permittivity": 13.3, "refractive_index": 3.65, "principal_refractive_indices": [3.626, 3.656, 3.675], "birefringence": 0.048, "reflectance_below_the_gap": 0.325, "electronic_polarisability_Å3_per_formula_unit": 7.58, "electronic_permittivity_tensor": [[13.4, 0, 0], [0, 13.2, 0], [0, 0, 13.5]], "born_charges_e": [{"site": "Co", "mean": -2.13, "tensor": [[-2.14, -0.34, 0.33], [-0.34, -2.08, 0.33], [0.33, 0.4, -2.18]]}, {"site": "P", "mean": 2.23, "tensor": [[2.25, -0.05, -0.58], [-0.58, 2.08, 0.38], [-0.17, 0.35, 2.37]]}, {"site": "S", "mean": -0.1, "tensor": [[-0.12, -0.15, 0.13], [-0.11, -0.01, 0.07], [0.1, -0.29, -0.19]]}]}, "structure": {"cell": {"a": 5.401, "b": 5.422, "c": 5.39}, "sites": [["Co", "4a", 0.0044, 0.2464, 0], ["P", "4a", 0.1152, 0.1307, 0.3835], ["S", "4a", 0.1143, 0.6373, 0.1119]], "relaxed_in": "r²SCAN", "starting_structure": "a calculated one from the Open Quantum Materials Database"}, "ground_state": {"method": "r²SCAN", "program": "dft", "energy_above_hull_meV_per_atom": 0, "magnetic_order": "none"}, "notes_on_the_results": {"notes": ["Where the gap without exact exchange is narrow or closed, as it is here, HSE06's electronic permittivity can be far off."]}, "run_times": {"this_property": ["HSE06 single point (12 atoms, 36 k-points): 15 s on 16 vCPUs (AMD EPYC).", "HSE06 DFPT permittivity and Born charges with their ground state (12 atoms, 36 k-points, further k-points of its own for the field's response): 3.9 min on 16 vCPUs (Intel Xeon).", "Together these used 67 vCPU-minutes."]}}